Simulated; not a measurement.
{"formula": "DyAgTe2", "space_group": "P-42_1m", "property": "effective masses", "method": {"name": "r²SCAN+rVV10 without spin–orbit coupling or phonons, as the bare bands' conductivity masses, averaged over each edge's carriers at 300 K", "program": "Our DFT code and BoltzTraP2 26.3.1", "known_error": "We have no test with 4f electrons in the core, and in our tests against HSE06 with spin–orbit coupling, r²SCAN's mean masses were 8% off for the electrons of 12 semiconductors and 13% off for the holes of nine, which were mostly too light."}, "notes": ["A carrier's mass is the harmonic mean over directions.", "The distance to the next band is the least at one k-point, among the states within 0.1 eV of the edge.", "Spin–orbit coupling on its heavy atoms can change the masses markedly.", "Real 4f levels, which are left out, can lie within the gap, and then take the place of a band edge.", "Coordinates of k are in the reciprocal axes of the conventional cell.", "The remaining notes are on the crystal's structure and ground state.", "Dy is calculated as trivalent, with its 4f electrons held in the core, so their moment and levels are left out. Its PAW file is pslibrary's, regenerated with an added f projector that was set by agreement with VASP.", "r²SCAN+rVV10 puts Cu's and Ag's filled d levels too high, so such a compound's gap is typically 0.6 to 1.1 eV too narrow, and can close.", "The ground state's values with spin–orbit coupling are our DFT code's without it, plus the changes that VASP finds in r²SCAN, since our DFT code can't add it with our PAW files that hold 4f electrons in the core."], "caution": "The crystal's structure or ground state is in some doubt; see the notes after the results.", "values": {"electron_mass_mₑ": 0.48, "electron_masses_by_direction_mₑ": {"in the ab plane": 0.72, "along c": 0.29}, "electron_density_of_states_mass_mₑ": 0.71, "effective_density_of_conduction_states_at_300_K_per_cm3": 1.5e+19, "conduction_bottom_at": "near k = (0, 0, 0.06)", "distance_to_the_next_conduction_band_eV": 0.04, "hole_mass_mₑ": 0.44, "hole_masses_by_direction_mₑ": {"in the ab plane": 0.5, "along c": 0.36}, "hole_density_of_states_mass_mₑ": 0.43, "effective_density_of_valence_states_at_300_K_per_cm3": 7.1e+18, "valence_top_at": "Γ", "distance_to_the_next_valence_band_eV": 0.14}, "structure": {"cell": {"a": 7.088, "c": 4.623}, "sites": [["Ag", "2a", 0, 0, 0], ["Dy", "2c", 0, 0.5, 0.1953], ["Te", "4e", 0.203, 0.703, 0.7096]], "relaxed_in": "r²SCAN+rVV10", "starting_structure": "a calculated one from the Materials Project"}, "ground_state": {"method": "r²SCAN+rVV10", "program": "our DFT code", "energy_above_hull_meV_per_atom": 0, "magnetic_order_without_4f_moments": "none"}, "notes_on_the_results": {"notes": ["The remaining notes are on the crystal's structure and ground state.", "Learned potentials relaxed some other structures of this formula and put them higher, and DFT didn't calculate them, so one may still be lower."]}, "run_times": {"this_property": ["Our DFT code, r²SCAN+rVV10 single point with band energies, 2 runs (8 atoms, 48 k-points): 8 s (bands at 1 k-point) and 16 s (bands at 36 k-points) on 4 vCPUs (AMD EPYC).", "Our DFT code, r²SCAN+rVV10 single point with band energies, 5 runs (8 atoms, 48 k-points): from 9 s (bands at 152 k-points) to 19 s (bands at 320 k-points) on 16 vCPUs, summing to 74 s.", "BoltzTraP2, band interpolation and Boltzmann transport (8 atoms, 5 bands, 546 irreducible k-points): 9 s on 4 vCPUs (AMD EPYC).", "Together these used 22 vCPU-minutes."]}}